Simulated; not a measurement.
{"formula": "RbSm2Ag3Se5", "space_group": "Cmcm", "property": "electric field gradients and quadrupole couplings", "method": {"name": "r²SCAN+rVV10", "program": "our DFT code", "known_error": "In our tests on 74 crystals, 83 quadrupole couplings of various elements lay typically 10% from the measured ones, and within 25% four times in five, though small ones can be far off."}, "notes": ["The gradients are for atoms at rest. Vzz is the tensor's principal value of largest size. A coupling is the size of eQVzz/h, for the isotope's tabulated quadrupole moment Q (Stone, IAEA, INDC(NDS)-0833, 2021). A site's number counts its element's sites in the structure's order.", "Any hyperfine field from the 4f moments of Sm is left out.", "The remaining notes are on the crystal's structure and ground state.", "Sm is calculated as trivalent, with its 4f electrons held in the core, so their moment and levels are left out. Its PAW file is pslibrary's, regenerated with an added f projector that was set by agreement with VASP.", "Sm's empty 4f level may really lie below the conduction band, and narrow the gap.", "r²SCAN+rVV10 puts Cu's and Ag's filled d levels too high, so such a compound's gap is typically 0.6 to 1.1 eV too narrow, and can close."], "values": {"sites": {"Rb": {"Vzz_1e21_V_per_m2": 1.84, "asymmetry": 0.23, "Vzz_axis": "along a", "isotope": "87Rb", "quadrupole_coupling_size_MHz": 5.95, "highest_NQR_line_MHz": 3.0}, "Ag1": {"Vzz_1e21_V_per_m2": -6.09, "asymmetry": 0.65}, "Ag2": {"Vzz_1e21_V_per_m2": -1.45, "asymmetry": 0.57}, "Sm": {"Vzz_1e21_V_per_m2": null}, "Se1": {"Vzz_1e21_V_per_m2": -9.67, "asymmetry": 0.72}, "Se2": {"Vzz_1e21_V_per_m2": -12.1, "asymmetry": 0.62}, "Se3": {"Vzz_1e21_V_per_m2": 19.9, "asymmetry": 0.29}}}, "structure": {"cell": {"a": 4.321, "b": 15.173, "c": 17.437}, "sites": [["Rb", "4c", 0, 0.0619, 0.25], ["Ag", "4c", 0, 0.3377, 0.25], ["Ag", "8f", 0, 0.4149, 0.5351], ["Sm", "8f", 0, 0.1911, 0.5957], ["Se", "4c", 0, 0.7395, 0.25], ["Se", "8f", 0, 0.1774, 0.0715], ["Se", "8f", 0, 0.4369, 0.1214]], "relaxed_in": "r²SCAN+rVV10", "starting_structure": "a measured one from the Crystallography Open Database"}, "ground_state": {"method": "r²SCAN+rVV10", "program": "our DFT code", "energy_above_hull_meV_per_atom": 0, "magnetic_order_without_4f_moments": "none"}, "notes_on_the_results": {"notes": ["In 10²¹ V/m², Vzz comes out as −4.88 (asymmetry 0.79) at Sm. That isn't given as a value, since the 4f electrons are frozen as a round shell, which leaves out their own gradient."]}, "run_times": {"this_property": ["Our DFT code, r²SCAN+rVV10 single point with electric field gradients (22 atoms, 80 k-points): 23 s on 16 vCPUs (AMD EPYC)."]}}